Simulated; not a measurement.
{"formula": "Mg2Te3", "space_group": "C2/c", "property": "Bader charges", "method": {"name": "r²SCAN+rVV10, with Bader's analysis of the density", "program": "our DFT code", "known_error": "In our tests on over 100 crystals, our DFT code's and VASP's mean charges of an element differed by 0.01 e in the median, and by about 0.3 e at most, in perchlorates, where our DFT code's match a calculation with all the electrons."}, "notes": ["Sites are numbered by element in the order of the structure's list, and are given only where an element's atoms differ by 0.05 e or more.", "A Bader charge is not an oxidation state: in a salt it's usually smaller, and in an alloy it also counts how the atoms share the space.", "Our own script averages the atoms' charges, and gives any maximum of the density on a bond between two like atoms of a non-metal or metalloid to those atoms.", "The values leave out spin–orbit coupling.", "The remaining notes are on the crystal's structure and ground state.", "The gap in r²SCAN+rVV10 is typically 20 to 30% too narrow, by our tests."], "values": {"mean_charges_e": {"Mg": 1.62, "Te": -1.08}, "charges_of_unlike_sites_e": {"Te1": -1.44, "Te2": -0.9}, "mean_basin_volumes_Å3": {"Mg": 7.2, "Te": 43.3}}, "structure": {"cell": {"a": 11.907, "b": 6.109, "c": 8.158, "beta": 103.43}, "sites": [["Mg", "8f", 0.12, 0.1897, 0.1001], ["Te", "4e", 0, 0.8727, 0.25], ["Te", "8f", 0.1818, 0.4246, 0.4144]], "relaxed_in": "r²SCAN+rVV10", "starting_structure": "a calculated one from the Open Quantum Materials Database"}, "ground_state": {"method": "r²SCAN+rVV10", "program": "our DFT code", "energy_above_hull_meV_per_atom": 84, "magnetic_order": "none"}, "run_times": {"this_property": ["Our DFT code, r²SCAN+rVV10 single point with Bader charges (10 atoms, 144 k-points): 11 s on 16 vCPUs (AMD EPYC)."]}}